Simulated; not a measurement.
{"formula": "C22H14Cl2F4N6O2Zn", "space_group": "C2", "property": "effective masses", "method": {"name": "r²SCAN+rVV10 without spin–orbit coupling or phonons, as the bare bands' conductivity masses, averaged over each edge's carriers at 300 K", "program": "The DFT code and BoltzTraP2 26.3.1"}, "notes": ["A carrier's mass is the harmonic mean over directions.", "The distance to the next band is the least at one k-point, among the states within 0.1 eV of the edge.", "Values are capped at 50 mₑ. A heavier mass is only rough, and the interpolation's noise can make it far too light.", "Coordinates of k are in the reciprocal axes of the conventional cell.", "The remaining notes are on the crystal's structure and ground state.", "In a crystal of molecules, the gap in r²SCAN+rVV10 was typically 35 to 45% narrower than by G₀W₀ in our tests."], "structure": {"cell": {"a": 12.998, "b": 5.212, "c": 16.383, "beta": 99.52}, "sites": [["Zn", "2a", 0, -0.0378, 0], ["C", "4c", 0.087, 0.5049, 0.1957], ["C", "4c", 0.0914, 0.3112, 0.1384], ["C", "4c", 0.088, 0.2992, 0.8867], ["C", "4c", 0.0906, 0.4983, 0.8305], ["C", "4c", 0.1092, 0.6726, 0.6012], ["C", "4c", 0.1564, 0.8674, 0.5635], ["C", "4c", 0.1635, 0.4809, 0.6484], ["C", "4c", 0.1848, 0.6262, 0.2408], ["C", "4c", 0.18, 0.1834, 0.3786], ["C", "4c", 0.2276, 0.9884, 0.3395], ["C", "4c", 0.2351, 0.3702, 0.4265], ["O", "4c", 0.228, 0.0571, 0.7684], ["N", "4c", -0.0028, 0.2097, 0.9023], ["N", "4c", 0.0039, 0.5995, 0.7896], ["N", "4c", 0.1618, 0.8197, 0.2908], ["H", "4c", 0.0839, 0.8424, 0.2901], ["H", "4c", 0.1096, 1.0117, 0.5272], ["H", "4c", 0.1232, 0.3316, 0.6761], ["H", "4c", 0.1644, 0.2406, 0.1235], ["H", "4c", 0.1587, 0.2138, 0.9198], ["H", "4c", 0.164, 0.5785, 0.8194], ["H", "4c", 0.1936, 0.5168, 0.4547], ["Cl", "4c", 0.1523, 0.7705, 0.0189], ["F", "4c", 0.004, 0.6685, 0.5911], ["F", "4c", 0.0743, 0.1846, 0.3673]], "relaxed_in": "r²SCAN+rVV10", "starting_structure": "a measured one from the Crystallography Open Database"}, "values": {"electron_mass_mₑ": 6.9, "electron_masses_by_direction_mₑ": {"along a": 2.8, "along b": 14, "normal to the ab plane": "over 50"}, "electron_density_of_states_mass_mₑ": 8.3, "effective_density_of_conduction_states_at_300_K_per_cm3": 6e+20, "conduction_bottom_at": "Γ", "distance_to_the_next_conduction_band_eV": 0.06, "hole_mass_mₑ": 11, "hole_masses_by_direction_mₑ": {"along b": 4.1, "along a": 28, "normal to the ab plane": "over 50"}, "hole_density_of_states_mass_mₑ": 11, "effective_density_of_valence_states_at_300_K_per_cm3": 9.4e+20, "valence_top_at": "near k = (0, 0.38, 0.5)", "distance_to_the_next_valence_band_eV": 0.01}, "ground_state": {"method": "r²SCAN+rVV10", "program": "dft", "energy_above_hull_meV_per_atom": 293, "magnetic_order": "none"}, "notes_on_the_results": {"notes": ["Electrons, whose edge lies at Γ: 2.79 mₑ along a, 14.4 along b and 100 normal to the ab plane, with a harmonic mean of 6.86. Their density-of-states mass, with all bands and valleys, is 8.33 mₑ. At the edge's own wavevector, the next band lies 0.08 eV higher. Among the states within 0.1 eV of the edge, that vertical distance falls to about 0.06 eV.", "The valence band comes within 0.02 eV of its top at a point near k = (0.03, 0.37, −0.11) too.", "Holes, whose edge lies at a point near k = (0, 0.38, 0.5): 4.11 mₑ along b, 27.9 along a and 8400 normal to the ab plane, with a harmonic mean of 10.7. Their band comes within 0.02 eV of that edge at a point near k = (0.03, 0.37, −0.11). Their density-of-states mass, with all bands and valleys, is 11.2 mₑ. At the edge's own wavevector, the next band lies 0.13 eV lower. Among the states within 0.1 eV of the edge, that vertical distance falls to about 0.01 eV.", "The remaining notes are on the crystal's structure and ground state.", "Its volume ends 9% smaller than in the measured structure from which it began. The calculation leaves out thermal and zero-point expansion."], "on_the_method": {"known_error": "We have no test on crystals of molecules or on bands as narrow as its electrons' and holes', whose masses depend strongly on the functional, and whose real carriers often hop as small polarons."}}, "run_times": {"this_property": ["r²SCAN+rVV10 single point with band energies, 5 runs (51 atoms, 25 k-points): from 9 s (bands at 1 k-point) to 3.6 min (bands at 320 k-points) on 16 vCPUs, summing to 7.3 min.", "BoltzTraP2, band interpolation and Boltzmann transport (51 atoms, 4 bands, 255 irreducible k-points): 3 s on 4 vCPUs (AMD EPYC).", "Together these used 1.9 vCPU-hours."]}}